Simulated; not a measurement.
{"formula": "C4H14Cl2N2S2Te", "space_group": "P-1", "property": "relaxed structure and formation energy", "method": {"name": "r²SCAN+rVV10", "program": "dft", "known_error": "On molecular and organic crystals with hydrogen in our tests, none with a Hubbard U, it put 14 formation energies 0.1 eV per atom below their measured enthalpies, and made volumes 5% too small, on average. Its competing phases and elements may have used any of our builds. Put on one zero, their energies agreed within 0.13 meV per atom in nine of ten, but about one magnetic run in fifty ended in another state."}, "notes": ["The values with spin–orbit coupling rest on a further run, with no atom moved. All the others leave it out.", "The hull is built from a list of measured and predicted phases of these elements, in the same method. Most of those were relaxed by a learned potential and then loosely by DFT, which in a few left the potential's cell as it was.", "The formation energy leaves out zero-point energy, which matters with so much hydrogen, and in our tests those of compounds rich in N–H bonds lay 0.06 to 0.19 eV per atom below their measured enthalpies.", "The cohesive energy is relative to free atoms, and not to free molecules.", "An organic compound can lie far above the hull and still keep, since its bonds change only over high barriers.", "The groups are judged by their atoms' distances, and leave out bonds to metals.", "A label such as C1 counts that element's sites, in the structure's order.", "Our list of phases has no other structure of this formula, so none was compared.", "In a crystal of molecules, the gap in r²SCAN+rVV10 was typically 35 to 45% narrower than by G₀W₀ in our tests."], "values": {"formation_energy_eV_per_atom": -0.331, "energy_above_hull_meV_per_atom": 85, "cohesive_energy_eV_per_atom": 3.71, "band_gap_eV": 2.9, "gap_is_direct": true, "least_direct_gap_eV": 2.9, "density_g_per_cm3": 1.97, "volume_Å3_per_atom": 11.92, "magnetic_order": "none", "formation_energy_with_spin_orbit_eV_per_atom": -0.33, "band_gap_with_spin_orbit_eV": 2.87, "least_direct_gap_with_spin_orbit_eV": 2.9, "covalent_groups_of_non_metals_per_formula_unit": {"C4H14N2S2Te": 1}, "dimensions_of_bonding": 0, "is_polar": false, "nearest_neighbours_Å": {"H–N": 1.03, "C–H": 1.09, "C–S": 1.83, "H–Cl": 2.07, "Te–S": 2.4}, "neighbours": {"C1 and C2": "2 H at 1.09 Å (109° apart), 1 N at 1.49 Å and 1 C at 1.51 to 1.52 Å (N–C–C 110 to 113°)", "C3 and C4": "2 H at 1.09 to 1.10 Å (108 to 110° apart), 1 C at 1.51 to 1.52 Å and 1 S at 1.83 Å (C–C–S 107 to 116°)", "H1, H7, H8, H13 and H14": "1 N at 1.03 to 1.04 Å, facing 1 Cl at 2.07 to 2.19 Å (N–H···Cl 156 to 165°)", "H2, H3, H4, H5, H6, H9, H10 and H11": "1 C at 1.09 to 1.10 Å", "H12": "1 N at 1.03 Å, facing 1 Cl at 2.27 Å (N–H···Cl 149°)", "N1 and N2": "3 H at 1.03 to 1.04 Å and 1 C at 1.49 Å", "Te": "2 S at 2.40 and 2.41 Å (99° apart)", "S1 and S2": "1 C at 1.83 Å and 1 Te at 2.40 to 2.41 Å (C–S–Te 102 to 108°)", "Cl1": "1 H at 2.07 Å", "Cl2": "3 H (1 at 2.09, 1 at 2.14 and 1 at 2.19 Å)"}, "lowest_mixture_of_other_formulas": [{"formula": "NH4Cl", "space_group": "P-43m", "share_of_atoms": 0.48, "formation_energy_eV_per_atom": -0.706, "structure_is_from": "the Materials Project"}, {"formula": "CH4", "space_group": "I-43m", "share_of_atoms": 0.3, "formation_energy_eV_per_atom": -0.258, "structure_is_from": "the Materials Project"}, {"formula": "C", "share_of_atoms": 0.1}, {"formula": "S", "share_of_atoms": 0.08}, {"formula": "Te", "share_of_atoms": 0.04}], "energy_above_that_mixture_meV_per_atom": 85}, "measured": ["Measured at 183 K: a = 4.838 Å, b = 11.092 Å, c = 12.706 Å, α = 114.48°, β = 96.88° and γ = 91.62° (Fleischer and Schollmeyer, Inorganic Chemistry, 2002; COD 4318447). The relaxed volume is 2.9% smaller. In the measured cell, the relaxed fractional coordinates put every atom but H within 0.10 Å of its measured place, and every H within 0.27 Å. A measured place of H is often rough, above all where it was found with X-rays, which hardly see H and put it too near the atom that it is bonded to.", "Measured: volume 12.28 Å³/atom (183 K, diffraction)."], "structure": {"cell": {"a": 4.743, "b": 11.084, "c": 12.597, "alpha": 114.63, "beta": 96.49, "gamma": 91.78}, "sites": [["C", "2i", 0.055, 0.0335, 0.3174], ["C", "2i", 0.0555, 0.5265, 0.2621], ["C", "2i", 0.139, 0.033, 0.7992], ["C", "2i", 0.1496, 0.5229, 0.1504], ["H", "2i", 0.02, 0.1347, 0.4942], ["H", "2i", 0.0409, 0.4951, 0.9131], ["H", "2i", 0.0795, 0.3915, 0.7034], ["H", "2i", 0.0651, 0.566, 0.7537], ["H", "2i", 0.1829, 0.9619, 0.335], ["H", "2i", 0.1964, 0.1146, 0.3197], ["H", "2i", 0.2276, 0.8318, 0.5947], ["H", "2i", 0.2571, 0.979, 0.5821], ["H", "2i", 0.2608, 0.6179, 0.1657], ["H", "2i", 0.2631, 0.9603, 0.8167], ["H", "2i", 0.2817, 0.1124, 0.7996], ["H", "2i", 0.2348, 0.5663, 0.4359], ["H", "2i", 0.4277, 0.6332, 0.3696], ["H", "2i", 0.4209, 0.4684, 0.3358], ["N", "2i", 0.1175, 0.907, 0.5846], ["N", "2i", 0.2988, 0.549, 0.3555], ["Te", "2i", 0.2511, 0.1953, 0.0905], ["S", "2i", 0.089, 0.8954, 0.0863], ["S", "2i", 0.4021, 0.4006, 0.0836], ["Cl", "2i", 0.3199, 0.6736, 0.6356], ["Cl", "2i", 0.4109, 0.1795, 0.6108]], "relaxed_in": "r²SCAN+rVV10", "before_relaxation": {"source": "a measured one from the Crystallography Open Database", "space_group": "P-1", "cell": {"a": 4.838, "b": 11.092, "c": 12.706, "alpha": 114.48, "beta": 96.88, "gamma": 91.62}, "sites": [["C", "2i", 0.0544, 0.0261, 0.3104], ["C", "2i", 0.0641, 0.5269, 0.2646], ["C", "2i", 0.1378, 0.0385, 0.804], ["C", "2i", 0.1529, 0.5221, 0.1544], ["H", "2i", 0.0066, 0.1248, 0.478], ["H", "2i", 0.0178, 0.4952, 0.9022], ["H", "2i", 0.0398, 0.3966, 0.7026], ["H", "2i", 0.0429, 0.5493, 0.7392], ["H", "2i", 0.1586, 0.9647, 0.3222], ["H", "2i", 0.1608, 0.1006, 0.3188], ["H", "2i", 0.1894, 0.8481, 0.6039], ["H", "2i", 0.226, 0.9682, 0.5766], ["H", "2i", 0.2313, 0.6004, 0.1609], ["H", "2i", 0.2479, 0.9788, 0.8174], ["H", "2i", 0.2553, 0.0986, 0.8062], ["H", "2i", 0.2592, 0.5648, 0.4223], ["H", "2i", 0.4052, 0.617, 0.3633], ["H", "2i", 0.4171, 0.4895, 0.3471], ["N", "2i", 0.1086, 0.9103, 0.5912], ["N", "2i", 0.3066, 0.5514, 0.357], ["Te", "2i", 0.2526, 0.1982, 0.0915], ["S", "2i", 0.0814, 0.8872, 0.0823], ["S", "2i", 0.4053, 0.4033, 0.0887], ["Cl", "2i", 0.3256, 0.6748, 0.6361], ["Cl", "2i", 0.403, 0.1776, 0.6083]]}}, "notes_on_the_results": {"notes": ["DFT reaches this structure both by itself and after a learned potential has taken the relaxation's first steps. No distortion of lower symmetry was looked for, except any that an order of spins or orbitals brings, so the crystal may be unstable against one.", "The strongest bonds, judged by their lengths, form separate C₄H₁₄N₂TeS₂ groups and single Cl atoms, and the shortest contact between those is H–Cl at 2.07 Å. Between atoms other than H it is N–Cl at 3.07 Å.", "The formation energy is relative to graphite, H₂ molecules, N₂ molecules, trigonal Te, orthorhombic S₈ and Cl₂ molecules.", "The relaxed crystal is itself among the listed phases, and the Materials Project or the COD lists a sample in its space group.", "No moments survive from a start with parallel spins.", "The band gap is direct, at the zone-boundary point k = (0, 0, 0.5). The valence bands are as high at Γ, to within 0.01 eV. The conduction bands are as low at the zone-boundary point k = (0, 0.5, 0), to within 0.01 eV. Here k is in the reciprocal axes of the conventional cell."]}, "run_times": {"relaxation_and_ground_state": ["The learned potential PET-MAD, first guess at the structure, which DFT may not use (50 atoms): 32 s on 4 vCPUs (AMD EPYC).", "r²SCAN+rVV10 single point, 3 runs (50 atoms, 16 k-points): from 9 s to 21 s (both of those: spin-polarised) on 16 vCPUs, summing to 42 s.", "r²SCAN+rVV10 relaxation, 3 runs (50 atoms): from 22 s (72 k-points, 2 steps) to 58 s (16 k-points, 12 steps) on 16 vCPUs (Intel Xeon), summing to 1.9 min.", "r²SCAN+rVV10 single point with band energies, 2 runs (50 atoms, 20 k-points): 21 s (bands at 23 k-points) and 35 s (bands at 107 k-points) on 16 vCPUs (Intel Xeon).", "r²SCAN+rVV10+SOC single point with band energies (50 atoms, 16 k-points, bands at 12 k-points): 27 s on 16 vCPUs (Intel Xeon).", "Together these used 66 vCPU-minutes."]}}